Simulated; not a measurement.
{"material": "amorphous SiO₂/largely crystalline HfO₂ with an oxide layer of 75% Na and 25% In", "family": "dipole layers between amorphous silica and largely crystalline hafnia", "design": {"dopant": "In", "codopant": "Na", "share": 75}, "added_cations_1e14_per_cm2": {"In": 1.81, "Na": 5.44}, "method": "Learned potentials made this structure. NEP89 quenched the two films, and PET-MAD relaxed them, and then, with every mass set to 25 u, melted the middle of the stack at 5000 K, held it at 3200 K for 4.5 ps, cooled it to 1400 K in 9 ps and then to 100 K, and relaxed it. r²SCAN at 500 eV (PAW, Γ point, dipole correction) then relaxed it for up to 12 steps, towards 0.12 eV/Å. Atoms tagged 0 stayed where the potentials put them, and those tagged 2 moved as one body. The undoped stacks' and crystalline oxides' values were calculated beforehand in the DFT code, with the same PAW files. A threshold shift is the vacuum step of a blank, which is the same stack with a layer of HfO₂, less this stack's.", "check_against_measurements": "This method missed its check: for six elements, differences between mean shifts were 0.32 V off, where 0.25 was allowed and predicting no change gives 0.44. That supports a large change's direction, and not its size. The other quantities are unchecked. No measured shift was compared for In. No measured shift was compared for Na.", "limits": "There is no silicon channel, gate metal or fixed charge, and the layer was put at the interface by hand. The potentials have no explicit long-range electrostatics. PET-MAD's energies favour large dipoles more than r²SCAN's do, so it probably exaggerates differences between layers. The slab's free faces can set its gap. The melt's height is fixed by an assumed volume for each oxide, which the added thickness mostly repeats.", "note": "This is one small glass. Its step scatters from glass to glass by 0.6 to 1.2 V, depending on the layer, so only the mean of many is a prediction. A state's shares are as the DFT code divides it among the atoms, and another division would give other shares.", "zero_of_the_shifts": "The blank only adds HfO₂ to HfO₂, which should shift nothing, yet its vacuum step lies 0.26 ± 0.05 V from that of the stack with no layer, for an unknown cause. So the zero of these shifts is unsure by about that much, and those from the blank were mostly more negative than the measured ones.", "threshold_shift_of_all_cells_V": {"mean": -1.382, "standard_error": 0.087, "cells": 126, "mean_from_the_stack_with_no_layer": -1.115}, "r2SCAN": {"vacuum_step_hafnia_less_silica_eV": 0.045, "slab_gap_eV": 1.872, "highest_filled_state_shares": {"Si": 0.0, "O": 0.91, "Hf": 0.05, "Na": 0.03, "In": 0.0}, "lowest_empty_state_shares": {"Si": 0.04, "O": 0.5, "Hf": 0.01, "Na": 0.02, "In": 0.42}, "threshold_shift_V": -1.886, "largest_force_left_eV_per_angstrom": 0.046, "dopants": {"In": {"effective_coordination_number": 4.07, "oxygen_bond_angstrom": 2.085, "share_of_its_oxygens_on_Si": 0.57, "share_of_its_oxygens_on_Hf": 0.43}, "Na": {"effective_coordination_number": 4.1, "oxygen_bond_angstrom": 2.363, "share_of_its_oxygens_on_Si": 0.65, "share_of_its_oxygens_on_Hf": 0.45}}, "Si_O_Si_bridges": 44, "oxygens_on_one_Si": 8, "O_O_bonds": 0}, "structure_from_the_learned_potentials": {"cell_angstrom": [10.5, 10.5, 28.0], "elements": "Si O O O O Si Si O O O Si O Si O O Si Si O Si Si O O O O O O O Si O O Si O O O O O O O Si O Si Si O O Si O Si O O O O Si O O O O Si O O O Si O O Si O O Si O O Si Si Si O O O O Hf O O Hf Hf O O O O O Hf O O O O O Hf O O O Hf O O O O O O Hf O O Hf Hf Hf O O O O O Hf O O Hf Hf Hf O O Hf O O Hf O O O O Hf Hf O O Hf O Hf O Hf Hf O Hf Hf O Na O O Na O In O In Na Na Na O Na O", "tags": "11111010010010001101010101001101001111001001101010010010000111100101101111211121121112111212112221221111212212122111111222222121212211222212222211111111111111", "positions_angstrom": [[7.702, 3.177, 12.443], [7.243, 9.323, 12.014], [2.387, 8.154, 11.151], [0.028, 9.336, 11.678], [8.213, 2.258, 13.678], [1.683, 9.349, 5.76], [9.061, 7.146, 9.344], [3.358, 4.165, 8.356], [4.925, 0.256, 5.517], [8.903, 8.779, 9.652], [9.61, 0.079, 5.944], [5.833, 0.377, 7.984], [2.604, 1.899, 11.286], [0.012, 7.313, 8.636], [5.95, 8.423, 5.188], [5.747, 9.278, 8.254], [8.242, 1.753, 9.834], [1.435, 3.026, 11.475], [7.364, 8.308, 6.032], [5.083, 1.68, 12.729], [2.105, 6.207, 7.603], [10.44, 5.026, 12.201], [8.967, 1.576, 5.766], [0.776, 8.835, 15.754], [4.511, 8.769, 7.309], [5.68, 9.083, 9.852], [7.072, 8.589, 7.615], [4.584, 9.181, 5.714], [9.516, 0.833, 10.189], [6.977, 0.849, 10.222], [1.116, 0.447, 8.065], [2.148, 0.389, 11.618], [8.209, 4.13, 6.456], [3.106, 8.949, 5.037], [9.099, 7.05, 13.419], [2.46, 5.543, 12.111], [7.893, 4.797, 12.7], [5.108, 0.307, 11.831], [8.014, 2.541, 6.688], [8.266, 6.064, 8.356], [10.052, 9.821, 10.162], [0.682, 6.831, 7.231], [0.907, 7.991, 6.153], [1.995, 9.0, 13.477], [6.31, 10.094, 10.982], [1.533, 2.036, 8.05], [1.861, 9.765, 14.946], [8.243, 2.182, 8.26], [1.356, 5.054, 9.822], [2.145, 10.183, 7.072], [6.48, 2.259, 6.28], [1.68, 9.369, 11.954], [10.131, 0.107, 7.502], [10.202, 5.732, 6.575], [6.086, 2.908, 12.332], [7.892, 6.78, 5.863], [8.597, 5.654, 6.807], [3.987, 2.076, 7.09], [8.492, 9.428, 5.624], [8.859, 6.491, 10.801], [1.286, 4.653, 11.389], [3.663, 6.318, 9.9], [8.31, 2.957, 10.93], [5.31, 1.259, 6.721], [0.48, 10.253, 5.066], [3.324, 1.995, 9.818], [3.064, 2.584, 8.288], [1.006, 10.047, 9.422], [4.526, 7.077, 12.462], [2.675, 5.5, 8.923], [3.354, 6.84, 11.449], [9.056, 5.881, 12.284], [7.622, 9.864, 15.18], [2.087, 0.027, 17.543], [2.107, 9.332, 21.15], [5.727, 0.268, 17.176], [7.381, 9.386, 17.593], [3.912, 4.265, 15.329], [9.106, 9.332, 21.148], [4.034, 9.574, 17.455], [2.09, 6.688, 18.911], [3.858, 9.006, 22.962], [3.626, 7.98, 18.626], [2.086, 2.97, 17.163], [0.256, 0.203, 19.323], [2.103, 1.359, 20.948], [0.36, 4.186, 17.339], [2.135, 5.618, 17.231], [3.849, 5.503, 19.294], [5.606, 4.08, 21.148], [1.398, 0.762, 14.745], [9.107, 4.084, 21.152], [5.58, 6.803, 18.775], [4.018, 0.245, 19.239], [3.856, 1.313, 22.902], [0.355, 6.565, 22.913], [3.858, 10.444, 21.432], [9.035, 8.235, 17.237], [7.357, 6.564, 22.908], [2.108, 4.083, 21.147], [0.5, 7.976, 18.778], [7.344, 0.166, 19.254], [9.12, 3.005, 17.249], [5.73, 1.596, 18.767], [0.359, 3.754, 22.961], [7.34, 7.96, 19.079], [5.606, 7.859, 22.538], [0.356, 10.446, 21.433], [7.465, 4.186, 17.709], [7.355, 3.754, 22.963], [0.323, 4.487, 15.449], [0.356, 9.007, 22.961], [9.104, 1.36, 20.951], [0.429, 2.695, 19.01], [3.766, 4.326, 17.224], [9.008, 5.545, 17.32], [9.064, 0.306, 17.318], [9.186, 1.656, 18.856], [9.104, 6.855, 18.829], [9.106, 7.86, 22.539], [9.108, 6.611, 20.954], [3.858, 6.563, 22.91], [5.606, 2.608, 22.538], [5.604, 1.359, 20.952], [0.356, 1.313, 22.904], [2.177, 1.644, 18.766], [7.355, 9.005, 22.962], [6.353, 2.718, 16.791], [5.604, 6.607, 20.954], [5.677, 8.24, 17.235], [9.107, 2.608, 22.537], [2.106, 7.861, 22.542], [7.384, 2.781, 19.181], [7.368, 5.484, 19.33], [0.357, 5.198, 21.439], [5.608, 9.33, 21.146], [3.857, 5.197, 21.437], [7.357, 1.312, 22.909], [0.179, 9.559, 17.563], [7.357, 5.196, 21.436], [2.105, 6.611, 20.957], [2.107, 2.608, 22.534], [7.358, 10.446, 21.435], [3.856, 3.754, 22.962], [3.126, 2.126, 15.048], [4.073, 2.729, 18.596], [3.381, 9.479, 15.548], [2.123, 5.406, 14.555], [5.225, 1.233, 14.248], [6.981, 1.395, 15.318], [3.627, 2.338, 12.47], [8.455, 8.982, 13.559], [9.943, 6.696, 15.55], [5.094, 5.068, 13.519], [4.655, 9.02, 13.667], [0.33, 5.461, 19.256], [10.397, 2.443, 14.549], [5.678, 5.326, 17.394]]}, "structure_after_r2SCAN": {"cell_angstrom": [10.5, 10.5, 28.0], "elements": "Si O O O O Si Si O O O Si O Si O O Si Si O Si Si O O O O O O O Si O O Si O O O O O O O Si O Si Si O O Si O Si O O O O Si O O O O Si O O O Si O O Si O O Si O O Si Si Si O O O O Hf O O Hf Hf O O O O O Hf O O O O O Hf O O O Hf O O O O O O Hf O O Hf Hf Hf O O O O O Hf O O Hf Hf Hf O O Hf O O Hf O O O O Hf Hf O O Hf O Hf O Hf Hf O Hf Hf O Na O O Na O In O In Na Na Na O Na O", "tags": "11111010010010001101010101001101001111001001101010010010000111100101101111211121121112111212112221221111212212122111111222222121212211222212222211111111111111", "positions_angstrom": [[7.838, 3.217, 12.35], [7.287, 9.289, 12.025], [2.457, 8.186, 10.996], [0.133, 9.362, 11.704], [8.445, 2.336, 13.547], [1.683, 9.349, 5.76], [9.064, 7.154, 9.338], [3.358, 4.165, 8.356], [4.925, 0.256, 5.517], [8.943, 8.793, 9.685], [9.61, 0.079, 5.944], [5.833, 0.377, 7.984], [2.708, 1.94, 11.269], [0.012, 7.313, 8.636], [5.95, 8.423, 5.188], [5.747, 9.278, 8.254], [8.325, 1.755, 9.82], [1.561, 3.074, 11.464], [7.364, 8.308, 6.032], [5.227, 1.718, 12.691], [2.105, 6.207, 7.603], [10.463, 4.996, 12.152], [8.967, 1.576, 5.766], [1.592, 8.669, 15.692], [4.511, 8.769, 7.309], [5.721, 9.089, 9.851], [7.072, 8.589, 7.615], [4.584, 9.181, 5.714], [9.608, 0.843, 10.188], [7.09, 0.821, 10.215], [1.116, 0.447, 8.065], [2.199, 0.442, 11.535], [8.209, 4.13, 6.456], [3.106, 8.949, 5.037], [9.238, 7.076, 13.359], [2.485, 5.646, 12.071], [7.931, 4.844, 12.64], [5.207, 0.323, 11.816], [8.014, 2.541, 6.688], [8.266, 6.064, 8.356], [10.112, 9.819, 10.17], [0.682, 6.831, 7.231], [0.907, 7.991, 6.153], [2.357, 9.009, 13.322], [6.391, 10.086, 10.972], [1.533, 2.036, 8.05], [2.459, 9.738, 14.812], [8.243, 2.182, 8.26], [1.367, 5.078, 9.823], [2.145, 10.183, 7.072], [6.48, 2.259, 6.28], [1.848, 9.403, 11.873], [10.131, 0.107, 7.502], [10.202, 5.732, 6.575], [6.239, 2.903, 12.2], [7.892, 6.78, 5.863], [8.597, 5.654, 6.807], [3.987, 2.076, 7.09], [8.492, 9.428, 5.624], [8.879, 6.501, 10.782], [1.346, 4.687, 11.402], [3.718, 6.306, 9.84], [8.434, 3.012, 10.836], [5.31, 1.259, 6.721], [0.48, 10.253, 5.066], [3.392, 1.992, 9.785], [3.064, 2.584, 8.288], [1.042, 10.012, 9.396], [4.634, 7.079, 12.327], [2.675, 5.5, 8.923], [3.415, 6.875, 11.367], [9.129, 5.9, 12.257], [8.149, 10.023, 14.981], [2.819, 0.131, 17.273], [2.857, 9.482, 20.857], [6.413, 0.418, 16.904], [8.105, 9.515, 17.309], [4.596, 4.381, 15.074], [9.855, 9.482, 20.856], [4.731, 9.693, 17.164], [2.814, 6.81, 18.616], [4.607, 9.156, 22.67], [4.346, 8.107, 18.322], [2.842, 3.072, 16.928], [1.008, 0.352, 19.036], [2.852, 1.51, 20.656], [1.098, 4.29, 17.079], [2.871, 5.711, 16.948], [4.588, 5.645, 18.993], [6.356, 4.23, 20.856], [1.805, 0.681, 14.708], [9.857, 4.234, 20.859], [6.301, 6.957, 18.482], [4.753, 0.357, 18.948], [4.606, 1.463, 22.61], [1.105, 6.715, 22.62], [4.608, 10.595, 21.139], [9.748, 8.356, 16.955], [8.106, 6.714, 22.615], [2.857, 4.234, 20.854], [1.207, 8.103, 18.554], [8.073, 0.321, 18.954], [9.801, 3.107, 16.932], [6.43, 1.752, 18.532], [1.109, 3.904, 22.669], [8.066, 8.1, 18.791], [6.356, 8.01, 22.246], [1.105, 10.597, 21.14], [8.179, 4.325, 17.44], [8.105, 3.904, 22.671], [1.08, 4.454, 15.165], [1.105, 9.158, 22.669], [9.854, 1.51, 20.659], [1.128, 2.824, 18.692], [4.535, 4.41, 16.973], [9.764, 5.65, 17.036], [9.803, 0.414, 17.033], [9.887, 1.777, 18.558], [9.835, 6.982, 18.542], [9.855, 8.01, 22.246], [9.857, 6.761, 20.662], [4.607, 6.714, 22.618], [6.355, 2.758, 22.245], [6.354, 1.509, 20.659], [1.106, 1.464, 22.612], [2.892, 1.75, 18.502], [8.104, 9.155, 22.67], [6.899, 2.914, 16.621], [6.354, 6.757, 20.662], [6.397, 8.382, 16.941], [9.856, 2.759, 22.245], [2.855, 8.011, 22.249], [8.113, 2.93, 18.91], [8.115, 5.628, 19.032], [1.106, 5.349, 21.146], [6.357, 9.48, 20.853], [4.607, 5.348, 21.144], [8.107, 1.463, 22.616], [0.903, 9.666, 17.323], [8.107, 5.346, 21.144], [2.855, 6.761, 20.665], [2.856, 2.759, 22.241], [8.107, 10.597, 21.142], [4.606, 3.905, 22.669], [3.209, 2.481, 14.784], [4.768, 2.868, 18.441], [4.031, 9.506, 15.256], [2.845, 5.71, 14.509], [5.437, 1.351, 14.211], [7.257, 1.481, 15.153], [3.762, 2.358, 12.423], [8.818, 9.084, 13.341], [10.591, 6.766, 15.249], [5.606, 5.209, 13.262], [5.2, 8.911, 13.472], [1.078, 5.585, 18.964], [10.618, 2.33, 14.71], [6.419, 5.496, 17.104]]}, "run_times": ["melt and quench of 2 cells with the learned potential PET-MAD, 64 runs (158 atoms): 2,750 to 7,012 s each on 4 vCPUs (AMD EPYC, Intel Xeon).", "r²SCAN relaxation, 126 runs (158 atoms): 117 to 786 s each on 16 vCPUs (AMD EPYC, Intel Xeon).", "HSE06 single point, 4 runs (158 atoms): 365 to 646 s each on 16 vCPUs (AMD EPYC)."]}